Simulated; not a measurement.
{"formula": "Pd13In5", "space_group": "C2/m", "property": "electric field gradients and quadrupole couplings", "method": {"name": "r²SCAN", "program": "our DFT code", "known_error": "In our tests on 74 crystals, 83 quadrupole couplings of various elements lay typically 10% from the measured ones, and within 25% four times in five, though small ones can be far off."}, "notes": ["The gradients are for atoms at rest. Vzz is the tensor's principal value of largest size. A coupling is the size of eQVzz/h, for the isotope's tabulated quadrupole moment Q (Stone, IAEA, INDC(NDS)-0833, 2021). A site's number counts its element's sites in the structure's order.", "Spin–orbit coupling is left out, which can move the gradients at and beside In. In our tests it moved some heavy elements' by next to nothing, and Bi's in Bi₂Se₃ by over half."], "caution": "Some of these results are doubtful; see the notes after them.", "values": {"sites": {"Pd1": {"Vzz_1e21_V_per_m2": -5.87, "asymmetry": 0.15, "isotope": "105Pd", "quadrupole_coupling_size_MHz": 93.6, "highest_NQR_line_MHz": 28.0}, "Pd2": {"Vzz_1e21_V_per_m2": 4.7, "asymmetry": 0.37, "isotope": "105Pd", "quadrupole_coupling_size_MHz": 75.0, "highest_NQR_line_MHz": 21.9}, "Pd3": {"Vzz_1e21_V_per_m2": 5.15, "asymmetry": 0.38, "isotope": "105Pd", "quadrupole_coupling_size_MHz": 82.2, "highest_NQR_line_MHz": 24.0}, "Pd4": {"Vzz_1e21_V_per_m2": 0.96, "asymmetry": 0.39, "isotope": "105Pd", "quadrupole_coupling_size_MHz": 15.3, "highest_NQR_line_MHz": 4.45}, "Pd5": {"Vzz_1e21_V_per_m2": 4.36, "asymmetry": 0.41, "isotope": "105Pd", "quadrupole_coupling_size_MHz": 69.5, "highest_NQR_line_MHz": 20.2}, "Pd6": {"Vzz_1e21_V_per_m2": -6.27, "asymmetry": 0.41, "isotope": "105Pd", "quadrupole_coupling_size_MHz": 100, "highest_NQR_line_MHz": 29.1}, "Pd7": {"Vzz_1e21_V_per_m2": -5.17, "asymmetry": 0.28, "isotope": "105Pd", "quadrupole_coupling_size_MHz": 82.5, "highest_NQR_line_MHz": 24.4}, "In1": {"Vzz_1e21_V_per_m2": -1.86, "asymmetry": 0.48, "Vzz_axis": "at 32° to its shortest bond (to Pd)", "isotope": "115In", "quadrupole_coupling_size_MHz": 34.7, "highest_NQR_line_MHz": 5.67}, "In2": {"Vzz_1e21_V_per_m2": 5.32, "asymmetry": 0.32, "Vzz_axis": "at 60° to its shortest bond (to Pd)", "isotope": "115In", "quadrupole_coupling_size_MHz": 99.3, "highest_NQR_line_MHz": 16.4}, "In3": {"Vzz_1e21_V_per_m2": 5.5, "asymmetry": 0.04, "Vzz_axis": "at 51° to its shortest bond (to Pd)", "isotope": "115In", "quadrupole_coupling_size_MHz": 103, "highest_NQR_line_MHz": 17.1}}}, "structure": {"cell": {"a": 25.55, "b": 4.131, "c": 5.634, "beta": 101.38}, "sites": [["Pd", "2a", 0, 0, 0], ["Pd", "4i", 0.1124, 0, 0.5911], ["Pd", "4i", 0.2178, 0, 0.1045], ["Pd", "4i", 0.224, 0, 0.6041], ["Pd", "4i", 0.3344, 0, 0.6784], ["Pd", "4i", 0.44, 0, 0.1907], ["Pd", "4i", 0.4468, 0, 0.6946], ["In", "2c", 0, 0, 0.5], ["In", "4i", 0.1071, 0, 0.0992], ["In", "4i", 0.3266, 0, 0.1864]], "relaxed_in": "r²SCAN", "starting_structure": "a guess, made by putting other elements into another crystal's structure, and relaxing or resizing it with learned potentials"}, "ground_state": {"method": "r²SCAN", "program": "our DFT code", "energy_above_hull_meV_per_atom": 19, "magnetic_order": "none"}, "notes_on_the_results": {"notes": ["By Löwdin's projections, In1's p orbital along the axis of Vzz holds 0.67 electrons, and the two across it 0.66 each on average; In2's p orbital along the axis of Vzz holds 0.64 electrons, and the two across it 0.69 each on average; In3's p orbital along the axis of Vzz holds 0.65 electrons, and the two across it 0.71 each on average. These counts move charge from anions to cations, so they compare only between sites with like neighbours, and to about 0.03 electron. In our tests an imbalance of under 0.2 electron followed the gradient poorly.", "The gradient at Pd1, Pd2, Pd3, Pd4, Pd5, Pd6 and Pd7 is what is left of large parts that cancel. In our repeats of gradients over 0.3 × 10²¹ V/m² that passed our other checks, our DFT code's and VASP's sizes differed by over a quarter at 3 of 36 sites of Pd and 12 of 55 of Pt.", "At Pd1, Pd2, Pd3, Pd4, Pd5, Pd6 and Pd7, a coarser mesh of k-points may change the gradient by up to a quarter, or by 0.04 × 10²¹ V/m² where it is small."]}, "run_times": {"this_property": ["Our DFT code, r²SCAN single point with electric field gradients, 2 runs (18 atoms): 36 s (288 k-points) and 68 s (648 k-points) on 16 vCPUs (Intel Xeon).", "Our DFT code, r²SCAN single point (18 atoms, 288 k-points): 32 s on 16 vCPUs (AMD EPYC).", "Together these used 36 vCPU-minutes."]}}